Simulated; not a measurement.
{"formula": "NaBeAs", "space_group": "P6_3/mmc", "property": "elastic stiffness", "method": {"name": "r²SCAN, from the stresses under strains of about 1% with the atoms relaxed, at 0 K", "program": "our DFT code", "known_error": "In our tests of r²SCAN on semiconductors and insulators without moments, the bulk modulus was typically 6% from the measured one (167 crystals), and the shear modulus 4%, mostly too high (57)."}, "notes": ["The constants are the independent ones, in Voigt's notation, with x along a and y in the plane of a and b.", "The first three moduli are a polycrystal's, as Hill's means of Reuss's and Voigt's bounds, and they give the sound speeds and the Debye temperature. The hydrostatic bulk modulus is a single crystal's, in the limit of zero pressure. The minimum conductivity is Cahill's estimate of what vibrations alone would carry in the same solid fully disordered, at high temperature, and isn't the crystal's.", "An elastically stable crystal can still have unstable vibrations.", "The remaining notes are on the crystal's structure and ground state.", "The gap in r²SCAN is typically 20 to 30% too narrow, by our tests."], "caution": "Some of these results are doubtful; see the notes after them.", "structure": {"cell": {"a": 3.814, "c": 8.888}, "sites": [["Na", "2a", 0, 0, 0], ["Be", "2c", "1/3", "2/3", 0.25], ["As", "2d", "1/3", "2/3", 0.75]], "relaxed_in": "r²SCAN", "starting_structure": "a measured one from the Crystallography Open Database"}, "values": {"bulk_modulus_GPa": 48.0, "shear_modulus_GPa": 37.6, "young_modulus_GPa": 89.4, "poisson_ratio": 0.19, "elastically_stable": true, "elastic_constants_GPa": {"C11": 165, "C12": 33.9, "C13": 9.6, "C33": 58.1, "C44": 20.2}, "density_g_per_cm3": 3.17, "hydrostatic_bulk_modulus_GPa": 41.1, "bulk_modulus_bounds_GPa": [41.1, 55.0], "shear_modulus_bounds_GPa": [31.5, 43.6], "universal_anisotropy_index": 2.2, "bulk_over_shear_modulus": 1.28, "young_moduli_along_x_y_z_GPa": [157, 157, 57.2], "linear_compressibilities_along_x_y_z_per_TPa": [4.26, 4.26, 15.8], "longitudinal_sound_speed_km_per_s": 5.56, "transverse_sound_speed_km_per_s": 3.44, "mean_sound_speed_km_per_s": 3.8, "debye_temperature_K": 426, "minimum_lattice_thermal_conductivity_W_per_m_K": 0.98}, "measured": ["Measured: density 3.16 g/cm³ (Ni2In type, directly measured density)."], "ground_state": {"method": "r²SCAN", "program": "our DFT code", "energy_above_hull_meV_per_atom": 0, "magnetic_order": "none"}, "notes_on_the_results": {"notes": ["The crystal is so anisotropic that its polycrystal's shear modulus, and what follows from that, is only a rough guide.", "The remaining notes are on the crystal's structure and ground state.", "An estimate puts this formula's other structure higher. It rests on a stored DFT result in VASP's r²SCAN, shifted by a fit to the scale of our DFT code's r²SCAN. Only the shift depends on a structure that a learned potential relaxed."]}, "run_times": {"this_property": ["Our DFT code, r²SCAN relaxation in a fixed cell for the elastic constants, 2 runs (6 atoms, 256 k-points, 1 step): 6 s each on 4 vCPUs (AMD EPYC).", "Our DFT code, r²SCAN relaxation in a fixed cell for the elastic constants, 2 runs (6 atoms, 256 k-points, 3 steps): 6 to 7 s each on 16 vCPUs (AMD EPYC).", "Together these used 4.3 vCPU-minutes."]}}